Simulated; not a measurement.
{"title": "Ge₂H₆(g) → GeH₃* + GeH₃*, at the two atoms of one dimer (bare Si and bare Si) on otherwise H-covered Si₀.₂₅Ge₀.₇₅(001)-2×1", "sort": "dissociative adsorption", "process": "epitaxy on Si₀.₂₅Ge₀.₇₅ from the vapour, or its doping, pretreatment or contamination", "equation": "Ge₂H₆(g) → GeH₃* + GeH₃*", "surface": "H-covered Si₀.₂₅Ge₀.₇₅(001)-2×1: rows of dimers, eight to a cell. Each dangling bond bears H, except at the reacting site. The site is the two atoms of one dimer (Si and Si), which are bare. What it costs to uncover a site isn't counted. In the equation, * marks a group on the surface.", "molecules": ["digermane"], "series": [{"series": "dissociative adsorption, as the crystal changes (reaction: Ge₂H₆(g) → GeH₃* + GeH₃*; face: (001)-2×1; cover of the other sites: H; site: the two atoms of one dimer)", "what_changes": "the crystal", "here": "Si₀.₂₅Ge₀.₇₅, at the two atoms of one dimer (bare Si and bare Si)"}, {"series": "dissociative adsorption, as the reaction changes (crystal: Si₀.₂₅Ge₀.₇₅; face: (001)-2×1; cover of the other sites: H; at the two atoms of one dimer (bare Si and bare Si))", "what_changes": "the reaction", "here": "Ge₂H₆(g) → GeH₃* + GeH₃*"}, {"series": "dissociative adsorption, as the strain changes (reaction: Ge₂H₆(g) → GeH₃* + GeH₃*; crystal: Si₀.₂₅Ge₀.₇₅; face: (001)-2×1; cover of the other sites: H; at the two atoms of one dimer (bare Si and bare Si))", "what_changes": "the strain", "here": "none"}], "method": {"slab": "The slab has 7 atomic layers, and was built at the weighted mean of the r²SCAN+rVV10 lattice constants of Si and Ge. Its atoms are in one fixed random arrangement, apart from the site's, and other arrangements would give other values. Its lowest two layers are held, as is the underside's ending of H. The top's reconstruction and cover were chosen, and weren't tested against others. For this record DFT relaxed all but the 64 held atoms of the slab's 158 (Ge₈₃Si₂₉H₄₆), in a periodic cell of 15.84 by 15.84 Å at 90° (2.51 nm²) that is 27.5 Å high.", "dft": "Plane-wave PAW DFT in our DFT code, with a cutoff of 510 eV (around which the plane waves fade out), the single k-point (0.25, 0.25), Gaussian smearing of 0.02 eV and a dipole correction. Each gas is one molecule in a box, at the same cutoff. Structures were converged on r²SCAN+rVV10's own forces, to 0.03 eV/Å unless a doubt says otherwise, by our optimiser, in which a learned potential only chooses the next point. Each energy is then a single point with a search for lower electronic states, magnetic ones included. The values in HSE06-D3(BJ), rev-vdW-DF2 and RPBE are such single points on r²SCAN+rVV10's structures, and not those methods' own minima or saddles. RPBE has no dispersion term, so can put a state that dispersion binds, as it does a large adsorbed molecule, far too high.", "search": "Paths were searched with the potential PET-MAD (PET-MAD-S 1.6, learned from r²SCAN without spin), with D3(BJ) added. From 2 choices of reacting atoms it relaxed 130 poses with the bonds half made, tried to climb from 14 of them to saddles, and drove the bonds from 10 other starts, and found 16 paths, repeats included. 2 of the lowest paths were then tried in DFT. The record gives one that runs downhill from the gas if there is one, and otherwise the lowest, preferring those without side reactions. Each saddle has a negative curvature in DFT, and was followed down on both sides. A lower path, or another reaction altogether, may exist. Any barrier between the gas and the path's start wasn't searched for in DFT.", "clusters": "A value “on a cluster” is the slab's in HSE06-D3(BJ), plus the named method's less HSE06-D3(BJ)'s on H18Ge8Si3, which is cut from each structure around the reacting atoms, with H on its 12 cut bonds. A gas is its own cluster. Those runs are our DFT code's, all-electron and scalar-relativistic, with the functionals in x2c-TZVPPall with added diffuse functions, and with no counterpoise correction. Whatever the cluster leaves out, such as most of a molecule's binding by dispersion, stays the hybrid's. As a test of the cut, the change from r²SCAN+rVV10 to HSE06-D3(BJ) in the barrier differs by 0.07 eV between cluster and slab, or 11% of that value.", "zero_point_terms": "They are harmonic, from the vibrations of 14 atoms at and around the reacting bonds, with all the others held. Each is for r²SCAN+rVV10's own states, and needn't suit a method whose value is between others.", "warnings": "The optimiser's points go through the program's interface for dynamics, which can warn of a trajectory's energy whenever the search jumps to an unrelated structure. A real change of electronic state at a given structure shows against its single point, and is then listed as a doubt."}, "known_errors": ["This sort of step missed our check against measurements. Against 3 measured activation energies of hydrides' and HCl's sticking on Si(001) and Ge(001), with zero-point terms added and the lowest of our mechanisms for each, r²SCAN+rVV10 was off by 0.33 eV on average (98% of their mean size), and too low in each. On the same structures the error was 0.26 eV (77%) in HSE06-D3(BJ), 0.21 eV (62%) in rev-vdW-DF2, 0.19 eV (57%) in RPBE. An apparent activation energy of sticking is only a rough measure of the saddle's energy from the gas.", "In 94 random steps of this kind, a second search with two to four times the tries found a path more than 0.1 eV lower, or one with no barrier, in 6, where barriers averaged 1.0 eV. Six slower ones hadn't ended, and neither search can find a mechanism that wasn't among its routes.", "On our structures, mostly of non-metals, VASP's single points repeated 133 of r²SCAN+rVV10's barriers to 0.008 eV on average (1% of their mean size), and 159 reaction energies to 0.012 eV (1%). A finer k-mesh moved such values by under 0.01 eV on average (under 1%), and by 0.17 eV at most.", "Energies are electronic ones, extrapolated to no smearing, with no zero-point, thermal or entropy terms and no spin–orbit coupling. They hold for this slab and coverage, and the slab's size wasn't varied for this case."], "doubts": ["Some of these results are doubtful; see the notes after them."], "reacting_bonds": {"site_and_mechanism": "GeH₃ goes to a surface Si atom and GeH₃ to the other", "bonds_to_form": ["Ge159–Si12", "Ge160–Si11"], "bonds_to_break": ["Ge159–Ge160"]}, "outcome": "One saddle was found on the path.", "values": [{"quantity": "barrier", "definition": "The energy of the saddle less that of the adsorbed complex. The path itself starts 0.06 eV above the latter, and no barrier between those two was calculated.", "eV": {"r²SCAN+rVV10": 0.65, "HSE06-D3(BJ)": 0.7, "rev-vdW-DF2": 0.63, "RPBE": 0.48, "ωB97M-V on a cluster": 0.87}, "agreement": "The slab's 3 methods with dispersion span 0.07 eV, or 11% of r²SCAN+rVV10's value.", "zero_point_term_to_add_eV": {"r²SCAN+rVV10": -0.05}}, {"quantity": "saddle's energy from the gas", "definition": "The energy of the saddle less that of the reactants apart. It's negative where the saddle lies below the gas's level.", "eV": {"r²SCAN+rVV10": 0.12, "HSE06-D3(BJ)": -0.01, "rev-vdW-DF2": 0.13, "RPBE": 0.69, "ωB97M-V on a cluster": 0.22}, "agreement": "The slab's 3 methods with dispersion lie on both sides of zero, and span 0.14 eV, or 117% of r²SCAN+rVV10's value. RPBE, without dispersion, has the same sign as r²SCAN+rVV10.", "zero_point_term_to_add_eV": {"r²SCAN+rVV10": -0.04}}, {"quantity": "reverse barrier, with further reactions", "definition": "The energy of the saddle less that of the path's end. It isn't that of the equation as written, since other bonds have changed too (in the path's end, Si11–H161 formed).", "eV": {"r²SCAN+rVV10": 1.42, "HSE06-D3(BJ)": 1.45, "rev-vdW-DF2": 1.34, "RPBE": 1.25, "ωB97M-V on a cluster": 1.65}, "agreement": "The slab's 3 methods with dispersion span 0.11 eV, or 8% of r²SCAN+rVV10's value.", "zero_point_term_to_add_eV": {"r²SCAN+rVV10": -0.02}}, {"quantity": "largest rise", "definition": "Each method's own largest rise from one state to a later one, between the reactants and the products, among the states that it calculated. In r²SCAN+rVV10 it's from the adsorbed complex to the saddle.", "eV": {"r²SCAN+rVV10": 0.65, "HSE06-D3(BJ)": 0.7, "rev-vdW-DF2": 0.63, "RPBE": 0.69, "ωB97M-V on a cluster": 0.87}, "agreement": "The slab's 3 methods with dispersion span 0.07 eV, or 11% of r²SCAN+rVV10's value.", "zero_point_term_to_add_eV": {"r²SCAN+rVV10": -0.05}}, {"quantity": "adsorption energy", "definition": "The energy of the adsorbed complex less that of the reactants apart. It's negative where the gas binds, before it reacts. Only places near the reacting sites were searched.", "eV": {"r²SCAN+rVV10": -0.53, "HSE06-D3(BJ)": -0.72, "rev-vdW-DF2": -0.5, "RPBE": 0.21, "ωB97M-V on a cluster": -0.65}, "agreement": "The slab's 3 methods with dispersion agree on the sign, and span 0.22 eV, or 42% of r²SCAN+rVV10's value. RPBE, without dispersion, has the opposite sign to r²SCAN+rVV10.", "zero_point_term_to_add_eV": {"r²SCAN+rVV10": 0.01}}, {"quantity": "reaction energy, with further reactions", "definition": "The energy of the path's end less that of the reactants apart. It's negative where the step releases energy. The product is the minimum in which this path ends, and may not be the lowest. It isn't that of the equation as written, since other bonds have changed too (in the path's end, Si11–H161 formed).", "eV": {"r²SCAN+rVV10": -1.29, "HSE06-D3(BJ)": -1.47, "rev-vdW-DF2": -1.21, "RPBE": -0.55, "ωB97M-V on a cluster": -1.43}, "agreement": "The slab's 3 methods with dispersion agree on the sign, and span 0.26 eV, or 20% of r²SCAN+rVV10's value. RPBE, without dispersion, has the same sign as r²SCAN+rVV10.", "zero_point_term_to_add_eV": {"r²SCAN+rVV10": -0.02}}, {"quantity": "reaction energy to the lowest product found", "definition": "The same equation's energy, to the lowest product of a separate search over sites and conformers, which a learned potential proposed and DFT relaxed. No path to that product was calculated. This case's series take this value. Its route or site, before it relaxed: GeH₃ goes to a surface Si atom and GeH₃ to the other. In it Si11 is bonded to Ge159, Si12, Ge23 and Ge27; Si12 is bonded to Ge160, Ge24, Si11 and Ge28; Ge159 is bonded to H165, H166, H164 and Si11; Ge160 is bonded to H162, H163, H161 and Si12.", "eV": {"r²SCAN+rVV10": -2.62, "HSE06-D3(BJ)": -2.83, "rev-vdW-DF2": -2.36, "RPBE": -1.81}, "agreement": "The slab's 3 methods with dispersion agree on the sign, and span 0.47 eV, or 18% of r²SCAN+rVV10's value. RPBE, without dispersion, has the same sign as r²SCAN+rVV10."}], "rate_constants": {"about": "log₁₀ of rates in s⁻¹ over one saddle at one site, by harmonic transition-state theory. Each takes its method's energies, and r²SCAN+rVV10's quantum vibrations of the atoms that the zero-point terms cover, with those under 50 cm⁻¹ raised to that. The spread is that of the methods with dispersion. It isn't the whole error, since tunnelling, other paths, anharmonic motion and the other atoms' entropy are left out. None is given where a barrier is too low for the theory, or from a molecule that the method binds by under 3kT. They haven't been checked against measurements, and aren't rates of growth or etching.", "tables": [{"of": "From the gas over the saddle. It's for a free site and an ideal gas at 1 Torr, and holds while adsorbed molecules mostly desorb again. None is given where they would mostly fill the site.", "rates": [{"celsius": 300, "log10_per_second": {"r²SCAN+rVV10": 0.2, "HSE06-D3(BJ)": 1.4, "rev-vdW-DF2": 0.1, "RPBE": -4.9, "ωB97M-V on a cluster": -0.7}, "spread_in_decades": 2.1}, {"celsius": 400, "log10_per_second": {"r²SCAN+rVV10": 0.4, "HSE06-D3(BJ)": 1.4, "rev-vdW-DF2": 0.3, "RPBE": -3.9, "ωB97M-V on a cluster": -0.4}, "spread_in_decades": 1.8}, {"celsius": 500, "log10_per_second": {"r²SCAN+rVV10": 0.5, "HSE06-D3(BJ)": 1.4, "rev-vdW-DF2": 0.5, "RPBE": -3.2, "ωB97M-V on a cluster": -0.1}, "spread_in_decades": 1.5}]}, {"of": "From the adsorbed complex over the saddle. The molecule can desorb instead, so this doesn't rank gases by how readily they react.", "rates": [{"celsius": 300, "log10_per_second": {"r²SCAN+rVV10": 7.0, "HSE06-D3(BJ)": 6.6, "rev-vdW-DF2": 7.2, "RPBE": null, "ωB97M-V on a cluster": 5.1}, "spread_in_decades": 2.1}, {"celsius": 400, "log10_per_second": {"r²SCAN+rVV10": 7.8, "HSE06-D3(BJ)": 7.4, "rev-vdW-DF2": 8.0, "RPBE": null, "ωB97M-V on a cluster": 6.2}, "spread_in_decades": 1.8}, {"celsius": 500, "log10_per_second": {"r²SCAN+rVV10": 8.4, "HSE06-D3(BJ)": 8.1, "rev-vdW-DF2": 8.5, "RPBE": null, "ωB97M-V on a cluster": 7.0}, "spread_in_decades": 1.5}]}]}, "states": {"about": "All of these are r²SCAN+rVV10's, unless a key names another method. An atom's number is its place in the cell, and a bonded neighbour is any atom within about 1.3 times the sum of the covalent radii, which at a saddle can be a mere contact. Energies count from the surface before the step, with any arriving gas far away. An imaginary wavenumber is from DFT's curvature along a direction that the optimiser's model gave, so its size is a lower limit. Stiff vibrations are the harmonic ones above 1300 cm⁻¹, of the atoms around the reacting bonds alone. Bader's charges are left out where their basins were doubtful, and on a slab with covalent bonds between like atoms, where their signs can mislead. Löwdin's are on another scale, and are too positive by the electrons that their orbitals miss, as their mean shows. A slab's gap and edges are those of the whole thin slab at its k-points, surface states and underside included, so they aren't the material's own. Those points omit Γ, so they can overstate even the slab's gap, and serve only to compare states. Where a molecule has no bound empty level, its LUMO is a state of its box. The dipole is the whole cell's, and is positive where its positive end is on top.", "in_order": [{"state": "the surface before the step", "is": "a minimum", "bonded_neighbours_Å": {"Si11": "Si12 2.30, Ge23 2.38, Ge27 2.39", "Si12": "Si11 2.30, Ge24 2.43, Ge28 2.43"}, "loewdin_charges_e": {"Si11": 0.24, "Si12": -0.09, "mean of all atoms": 0.03}, "gap_eV": {"r²SCAN+rVV10": 1.18, "HSE06-D3(BJ)": 1.54}, "band_edges_from_the_vacuum_eV": {"r²SCAN+rVV10": {"highest_filled": -5.04, "lowest_empty": -3.86}, "HSE06-D3(BJ)": {"highest_filled": -5.2, "lowest_empty": -3.66}}, "dipole_e_Å": 0.13}, {"state": "the arriving gas", "is": "a molecule of Ge₂H₆", "lengths_Å": {"Ge159–Ge160": 2.4}, "stiff_vibrations_per_cm": [2136, 2141, 2145, 2146, 2155, 2156], "bonded_neighbours_Å": {"Ge159": "H166 1.52, H165 1.52, H164 1.52, Ge160 2.40", "Ge160": "H162 1.52, H163 1.52, H161 1.52, Ge159 2.40"}, "loewdin_charges_e": {"Ge159": 0.28, "Ge160": 0.28, "mean of all atoms": 0.04}, "homo_lumo_gap_eV": {"r²SCAN+rVV10": 6.99, "HSE06-D3(BJ)": 7.16}}, {"state": "the adsorbed complex", "is": "a minimum off the path, the lowest that was found with the gas whole, which may lie at another site", "energy_eV": -0.53, "lengths_Å": {"Ge159–Ge160": 2.4, "H164–Si11": 1.81, "Ge159–Si11": 3.24}, "stiff_vibrations_per_cm": [1734, 2131, 2144, 2153, 2165, 2170], "bonded_neighbours_Å": {"Si11": "H164 1.81, Si12 2.38, Ge23 2.40, Ge27 2.41", "Ge159": "H165 1.52, H166 1.52, H164 1.61, Ge160 2.40", "Ge160": "H161 1.52, H162 1.52, H163 1.52, Ge159 2.40", "H164": "Ge159 1.61, Si11 1.81"}, "loewdin_charges_e": {"Si11": 0.27, "Ge159": 0.38, "Ge160": 0.29, "H164": -0.07, "mean of all atoms": 0.03}, "gap_eV": {"r²SCAN+rVV10": 1.36, "HSE06-D3(BJ)": 1.76}, "dipole_e_Å": 0.49, "other_bonds_since_the_reactants": "Si11–H164 formed"}, {"state": "the path's start", "is": "a minimum", "energy_eV": -0.47, "lengths_Å": {"Ge159–Si12": 3.89, "Ge160–Si11": 3.07, "Ge159–Ge160": 2.4}, "other_bonds_since_the_reactants": "Si11–H161 formed"}, {"state": "the saddle", "is": "a saddle", "energy_eV": 0.12, "lengths_Å": {"Ge159–Si12": 2.75, "Ge160–Si11": 2.96, "Ge159–Ge160": 2.62}, "angles_deg": {"Ge160–Ge159–Si12": 76, "Ge159–Ge160–Si11": 95}, "imaginary_wavenumber_per_cm": 214, "stiff_vibrations_per_cm": [1521, 1917, 1944, 2017, 2027, 2109], "bonded_neighbours_Å": {"Si11": "H161 1.66, Si12 2.37, Ge23 2.40, Ge27 2.41, Ge160 2.96", "Si12": "Si11 2.37, Ge28 2.41, Ge24 2.41, Ge159 2.75", "Ge159": "H166 1.53, H164 1.54, H165 1.56, Ge160 2.62, Si12 2.75", "Ge160": "H162 1.55, H163 1.57, H161 1.71, Ge159 2.62, Si11 2.96"}, "loewdin_charges_e": {"Si11": 0.25, "Si12": -0.04, "Ge159": 0.28, "Ge160": 0.29, "mean of all atoms": 0.03}, "gap_eV": {"r²SCAN+rVV10": 1.44, "HSE06-D3(BJ)": 1.84}, "dipole_e_Å": 0.2, "other_bonds_since_the_reactants": "Si11–H161 formed"}, {"state": "the path's end", "is": "a minimum", "energy_eV": -1.29, "lengths_Å": {"Ge159–Si12": 2.37, "Ge160–Si11": 2.83, "Ge159–Ge160": 4.17}, "stiff_vibrations_per_cm": [1486, 1869, 1896, 2116, 2130, 2139], "bonded_neighbours_Å": {"Si11": "H161 1.65, Si12 2.40, Ge23 2.41, Ge27 2.42, Ge160 2.83", "Si12": "Ge159 2.37, Ge28 2.40, Ge24 2.41, Si11 2.40", "Ge159": "H166 1.52, H165 1.53, H164 1.53, Si12 2.37", "Ge160": "H163 1.58, H162 1.59, H161 1.71, Si11 2.83"}, "loewdin_charges_e": {"Si11": 0.29, "Si12": 0.08, "Ge159": 0.24, "Ge160": 0.07, "mean of all atoms": 0.03}, "gap_eV": {"r²SCAN+rVV10": 1.85, "HSE06-D3(BJ)": 2.25}, "dipole_e_Å": 0.08, "other_bonds_since_the_reactants": "Si11–H161 formed"}]}, "structures": {"about": "Positions in Å of the reacting groups and the atoms that hold them, with the vacuum along +z. The slab is periodic in its plane, so two bonded atoms may be printed a cell apart. The minima and saddles are r²SCAN+rVV10's.", "the path's start": "Si11 8.98 7.95 14.97; Si12 11.28 7.96 15.57; Ge23 8.05 5.93 14.06; Ge24 11.78 6.06 14.11; Ge27 8.08 9.96 13.98; Ge28 11.74 9.81 14.04; Ge159 9.84 9.35 18.91; Ge160 8.41 7.66 17.97; H161 8.06 8.14 16.47; H162 9.00 6.27 17.79; H163 7.00 7.58 18.55; H164 10.12 10.40 17.85; H165 9.08 9.98 20.08; H166 11.12 8.71 19.41", "the saddle": "Si11 8.86 7.96 15.04; Si12 11.21 7.96 15.37; Ge23 8.04 5.92 14.08; Ge24 11.79 6.00 14.09; Ge27 8.07 9.97 13.98; Ge28 11.76 9.87 14.01; Ge159 11.63 8.46 18.05; Ge160 9.15 7.59 17.96; H161 8.35 8.23 16.60; H162 9.28 6.14 17.43; H163 7.88 7.55 18.87; H164 12.49 9.62 17.51; H165 11.33 9.00 19.48; H166 12.46 7.20 18.27", "the path's end": "Si11 8.75 7.94 15.23; Si12 11.15 7.96 15.25; Ge23 8.05 5.95 14.07; Ge24 11.79 5.97 14.06; Ge27 8.08 9.92 13.99; Ge28 11.75 9.90 13.97; Ge159 12.00 8.08 17.47; Ge160 7.91 7.40 17.88; H161 8.28 8.57 16.68; H162 9.03 6.45 17.26; H163 6.77 6.78 16.97; H164 13.46 8.54 17.40; H165 11.22 9.10 18.30; H166 11.94 6.73 18.16"}, "notes_on_the_results": {"doubts": ["At the path's end one of a fragment's own H atoms bridges to its site. The equation's product has no such bridge, and the way on to it wasn't calculated.", "By the path's end, Si11–H161 formed too. The equation doesn't show that, and the energies include it.", "Another proposed path, which might be lower, came to nothing in DFT. It reacted in another way first."]}, "run_times": ["relaxations with the learned potential PET-MAD and D3(BJ) (158 atoms): 62 s on 8 vCPUs (Intel Xeon).", "search for the step's paths with the learned potential PET-MAD and D3(BJ) (166 atoms): 5,739 s on 16 vCPUs (AMD EPYC).", "r²SCAN+rVV10 relaxation in our DFT code, with the learned potential PET-MAD choosing the steps, 6 runs (158 to 166 atoms): 140 to 390 s each on 16 vCPUs (AMD EPYC).", "r²SCAN+rVV10 single point in our DFT code, with a search for lower electronic states, 9 runs (158 to 166 atoms): 254 to 464 s each on 16 vCPUs (AMD EPYC, Intel Xeon).", "r²SCAN+rVV10 relaxation of a molecule in our DFT code, with the learned potential PET-MAD choosing the steps (8 atoms): 21 s on 8 vCPUs (AMD EPYC).", "r²SCAN+rVV10 single point of a molecule in our DFT code, with a search for lower electronic states (8 atoms): 20 s on 8 vCPUs (AMD EPYC).", "r²SCAN+rVV10 search for saddles and their ends in our DFT code, with the learned potential PET-MAD choosing the steps (166 atoms): 6,022 s on 16 vCPUs (AMD EPYC).", "rev-vdW-DF2 single point of a molecule in our DFT code, with a search for lower electronic states (8 atoms): 14 s on 8 vCPUs (AMD EPYC).", "RPBE single point of a molecule in our DFT code, with a search for lower electronic states (8 atoms): 6 s on 8 vCPUs (AMD EPYC).", "HSE06-D3(BJ) single point of a molecule in our DFT code, with a search for lower electronic states (8 atoms): 18 s on 8 vCPUs (AMD EPYC).", "rev-vdW-DF2 single point in our DFT code, with a search for lower electronic states, 2 runs (158 to 166 atoms): 164 to 279 s each on 16 vCPUs (AMD EPYC).", "RPBE single point in our DFT code, with a search for lower electronic states, 2 runs (158 to 166 atoms): 130 to 184 s each on 16 vCPUs (AMD EPYC).", "HSE06-D3(BJ) single point in our DFT code, with a search for lower electronic states, 2 runs (158 to 166 atoms): 37 to 39 s each on one H200.", "rev-vdW-DF2 single points on 3 structures in our DFT code, with a search for lower electronic states (166 atoms): 446 s on 16 vCPUs (AMD EPYC).", "RPBE single points on 3 structures in our DFT code, with a search for lower electronic states (166 atoms): 510 s on 16 vCPUs (AMD EPYC).", "HSE06-D3(BJ) single points on 3 structures in our DFT code, with a search for lower electronic states (166 atoms): 102 s on one H200.", "r²SCAN+rVV10 force constants by finite differences in our DFT code, 4 runs (158 to 166 atoms): 1,243 to 3,117 s each on 16 vCPUs (AMD EPYC, Intel Xeon).", "r²SCAN+rVV10 force constants by finite differences in our DFT code (8 atoms): 106 s on 8 vCPUs (AMD EPYC).", "search for the lowest product with the learned potential PET-MAD and D3(BJ) (166 atoms): 422 s on 16 vCPUs (AMD EPYC).", "ωB97M-V single point in our DFT code, with a search for lower electronic states (166 atoms): 113 s on one H200.", "single points of a molecule or a capped cluster in HSE06-D3(BJ), ωB97M-V, r²SCAN+rVV10, in a triple-zeta basis, in our DFT code, 2 runs (8 to 21 atoms): 7 to 48 s each on 8 vCPUs (AMD EPYC).", "single points of a molecule or a capped cluster in HSE06-D3(BJ), ωB97M-V, r²SCAN+rVV10, in a triple-zeta basis, in our DFT code, 3 runs (29 atoms): 42 to 51 s each on 16 vCPUs (AMD EPYC, Intel Xeon)."]}